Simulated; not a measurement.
{"formula": "Sb2S3", "space_group": "Pnma", "property": "relaxed structure and ground state", "method": {"name": "r²SCAN", "program": "ABINIT 10.8.3", "in_general": "The crystal is relaxed with density functional theory in ABINIT, a plane-wave PAW code, using r²SCAN, a meta-GGA functional, with spin. DFT starts from a learned potential's guess (PET-MAD or PET-OMat) where that lies near the starting structure, and from the starting structure too where the guess goes far. A few collinear magnetic orders are tried wherever a moment survives, and the relaxation keeps the starting symmetry unless such an order lowers it. All this is at 0 K, for perfectly ordered crystals, without zero-point energy, spin–orbit coupling, a Hubbard U or long-range dispersion forces. ABINIT's PAW files are the JTH set, which was made with PBE."}, "structure": {"cell": {"a": 11.849, "b": 3.847, "c": 11.403}, "sites": [["Sb", "4c", 0.0345, 0.25, 0.1735], ["Sb", "4c", 0.3576, 0.25, 0.9661], ["S", "4c", 0.0476, 0.25, 0.6203], ["S", "4c", 0.1995, 0.25, 0.3119], ["S", "4c", 0.3755, 0.25, 0.5619]], "relaxed_in": "r²SCAN", "starting_structure": "a measured one from the Crystallography Open Database", "before_relaxation": {"space_group": "Pnma", "cell": {"a": 11.314, "b": 3.837, "c": 11.234}, "sites": [["Sb", "4c", 0.0294, 0.25, 0.174], ["Sb", "4c", 0.3506, 0.25, 0.964], ["S", "4c", 0.0498, 0.25, 0.623], ["S", "4c", 0.2078, 0.25, 0.3081], ["S", "4c", 0.3751, 0.25, 0.5612]]}}, "values": {"volume_Å3_per_atom": 25.99, "density_g_per_cm3": 4.34, "formation_energy_eV_per_atom": -0.308, "band_gap_eV": 1.54, "least_direct_gap_eV": 1.62, "magnetic_order": "none"}, "measured": ["Measured at 293 K: a = 11.314 Å, b = 3.837 Å and c = 11.234 Å (Kyono et al., Physics and Chemistry of Minerals, 2002; COD 9007051). The relaxed volume is 6.6% larger. In the measured cell, the relaxed fractional coordinates put every atom within 0.11 Å of its measured place."], "notes_on_the_results": {"notes": ["Relaxed Sb₂S₃: space group Pnma, 20 atoms in the primitive cell, 25.99 Å³ per atom, 4.34 g/cm³", "Neighbours: Sb1 has 6 S (3 at 2.51 to 2.54 and 3 at 3.19 to 3.28 Å) [SbS₃ trigonal pyramid]. Sb2 has 5 S (1 at 2.46, 2 at 2.69 and 2 at 2.84 Å). S1 has 5 Sb (1 at 2.46, 2 at 2.84 and 2 at 3.19 Å). S2 has 3 Sb (1 at 2.51 and 2 at 2.69 Å). S3 has 3 Sb (2 at 2.54 and 1 at 3.28 Å, the nearest two 98° apart). The shortest Sb–Sb distance is 3.85 Å.", "The strongest bonds, judged by their lengths, form chains, and the shortest contact between those is Sb–S at 3.28 Å.", "Formation energy: −0.308 eV per atom, from rhombohedral Sb (space group R-3m) and orthorhombic S₈ (space group Fddd).", "Magnetism: no moments survive from a start with parallel spins.", "Band gap (r²SCAN): 1.54 eV, indirect, from Γ to the zone-boundary point k = (0, 0, 0.5). At their nearest, the two edges' k-points lie 0.28 Å⁻¹ apart. The least direct gap is 1.62 eV, at a point near k = (0, 0, 0.44). Here k is in the reciprocal axes of the conventional cell."]}, "run_times": {"this_calculation": ["ABINIT, r²SCAN single point (20 atoms, 12 k-points, spin-polarised, light settings): 10 min on 16 vCPUs (AMD EPYC).", "The learned potential PET-OMat, finite-difference Hessian to precondition DFT's relaxation, 2 runs (20 atoms): 8 to 10 s each on 4 vCPUs (AMD EPYC).", "ABINIT, r²SCAN relaxation, 2 runs (20 atoms): 27 min (40 k-points, 3 steps) and 29 min (12 k-points, 4 steps) on 16 vCPUs (AMD EPYC).", "ABINIT, r²SCAN single point with band energies (20 atoms, 20 k-points, bands at 83 k-points): 16 min on 16 vCPUs (AMD EPYC).", "Together these used 22 vCPU-hours."]}}